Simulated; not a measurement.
{"property": "capture of carriers at a defect's level", "host": "Hf₀.₅Zr₀.₅O₂ in hafnia's polar orthorhombic form, with Hf and Zr in alternate (001) planes", "formula": "HfZrO4", "space_group": "Pc", "defect": "N on a site of O next to Y on a site of Hf", "symbol": "N_O–Y_Hf", "level": "(+3/+2)", "lies_on": "site 1 of O's 4 kinds (1 Hf and 2 Zr at a mean 2.11 Å in the crystal)", "method": "Every value is calculated by DFT, and not measured, in our plane-wave PAW DFT code. Each is under its method's name: the screened hybrid HSE06; DD-r²SCAN, which is r²SCAN with a share of 1/ε∞ = 0.205 of unscreened exact exchange; the middle-range hybrid HISS; or plain r²SCAN, whose gap is too narrow. The cell has 144 sites, on r²SCAN's lattice, with one mean-value k-point and smooth cutoffs centred on 510 eV (HSE06 and HISS) and 540 eV (DD-r²SCAN and r²SCAN). Each charge's start came from a search of many sites, shapes and spins in r²SCAN and HSE06, on an earlier build. HSE06 relaxed those starts. To find two states that a downhill path joins, one charge's structure is then given the other charge and relaxed. Each method relaxed both states at those spins, and followed each along the line through the minima, with closed shells kept unpolarised. Lower electronic states were searched for at both minima's structures, and not at the other points. The points take a looser SCF tolerance than the default, which moved a test's energy by under 0.2 meV. Where the carrier leaves its orbital on the defect, the difference of the two curves is extended as a straight line. Levels have Kumagai and Oba's correction (Phys. Rev. B 89, 195205), and count from that method's own band edges. The ions beyond the cell are added, as a second vibration that a point charge displaces, to the relaxation energies, Huang–Rhys factors, light, barriers and cross-sections. Cross-sections follow Alkauskas, Yan and Van de Walle (Phys. Rev. B 90, 075202), on each method's anharmonic curves. All take HSE06's electron–phonon coupling with the bands within 26 meV of the edge, uncorrected for the cell's charge, and a point charge's Sommerfeld factor at HSE06's harmonic mean mass. That analysis is by our own code. There is no spin–orbit coupling, dispersion term, vibrational entropy or narrowing of the gap by vibrations.", "lab_check": {"result": "This kind missed most of the marks that were set before it was compared with measurements. Only its levels passed. The figures are HSE06's, mostly for Si, Ge and GaN, and no gate oxide or silicon nitride was checked.", "levels": "Passed in HSE06 and DD-r²SCAN, and missed in the other two. 55 of 57 were found, and missed by 0.13 eV on average (10% of the gap), and by up to 0.67. DD-r²SCAN's missed by 0.13, HISS's by 0.18 and r²SCAN's by 0.28. Differences within a host missed by 0.14 eV, which is 90% of their mean size, though those over 0.2 eV had the right sign in 93% of pairs. The only three in oxides (Ga₂O₃ and ZnO) were all about 0.4 eV too shallow (34 to 71% of their depth). HSE06's gaps of GaN and AlN are 8% too narrow, and the other hybrids' 5 to 16% too wide. Oxides' gaps may be further off.", "relaxation_energies": "Missed. 20 were too large by 0.17 eV on average (53% of the measured mean), as an offset and not a factor, and the other hybrids' were larger still. In GaN about 0.07 eV of that comes from how the measured ones are defined. Changes within a host were good to 28%, and those over 0.1 eV had the right sign in 96% of pairs. Ten phonon energies were 37% too low, largely as they leave out the ions beyond the cell.", "light": "Missed. All 16 energies were too low, by 0.45 eV on average (17%; DD-r²SCAN's missed by 12% and HISS's by 11%) and by up to 1.3 in ZnO, though changes over 0.2 eV within a host all had the right sign. Ten widths in GaN were within 11% on average, but their order was unreliable.", "cross_sections": "Missed badly. 30 of 44 got a value. The 16 that release under three times their relaxation energy were off by a median factor of 10, and by up to 10⁵. The other 14 were off by a median factor of about 6,000, and by up to 10¹⁰ or more, nearly all too low, as were all 7 at attractive centres.", "barriers": "Missed. The cross-sections' own had a value for only 11, which missed by 0.02 eV on average, or as much as their size. Of the 16 classical barriers on the curves, 8 were under 0.1 eV, and the rest were 0.12 to 2.3 eV. So a high barrier or a small cross-section here doesn't show that the real capture is slow."}, "known_error": "A random sample, of 69 levels of 25 defects, was repeated in HSE06 in a cell about twice as large, at one k-point. In gaps over 2 eV the levels moved by 0.3% of the gap on average, the relaxation energies by 1.5% of their mean and the barriers by 5% of theirs. In narrower gaps those were 1.3%, 7% and 27%, the last mostly in a few cases. Cross-sections typically moved under twofold, but at worst by over 10⁵ (in Ge). By the later, fuller set of those repeats, about one in nine distances between the minima, and one in seven Huang–Rhys factors, moved by 10% or more. Searching 26 crossings in all coordinates changed their barriers by about 20% of their mean, and lowered 5 by over 0.1 eV. In a small cell, VASP's HSE06 repeated 172 sums of the two relaxation energies to 0.3% of their mean in the wider gaps, and to 0.5% in the narrower. In one more it ended in another electronic state, and was 55% higher. A barrier that rests on an extended curve is rough. Searching 61 defects again, with three times the random moves, found a lower state at 7 of their 183 stable charges (4%).", "definitions": "Q is the mass-weighted distance along the straight line from the higher charge's minimum (x = 0) to the lower's (x = 1). A charge's relaxation energy is its energy at the other's structure above its own minimum. Its phonon energy is from the cell's curvature along Q about that minimum, and its Huang–Rhys factor counts the phonons in its relaxation. A barrier on the curves is the least classical energy at which the two states meet, with the carrier at its band's edge. Tunnelling or a crossing off the line can make a real activation energy far lower, and a repulsive centre's field adds to it. Marcus's is (released − λ)²/4λ, for the mean relaxation energy λ, where the two are within twofold. A capture is inverted if it releases more than the final charge's relaxation energy. Light's energies are vertical ones, between the level and that band's edge. They're given where they lie in the gap and both charges keep the carrier on the defect, and don't show that it glows. A width is at half height, for a Gaussian. It takes one vibration along the line for all those in the cell, and so is narrower than they would give wherever soft and stiff ones both take part. A cross-section is for direct capture by many phonons alone, into one final structure, and is the coefficient over √(3kT/m), with the density-of-states mass. It leaves out capture through excited or hydrogen-like states, other vibrations, Auger capture and light, so a real one can be far larger. The carrier is taken to be in its band, though many oxides trap holes by themselves. A host's atom between the sites, with an empty site beside it, has sometimes just swung aside by about 1 Å, with its bonds whole. A small v is a vacancy.", "notes_with_values_in_HSE06_unless_they_name_another_method": ["In this host HSE06 traps a hole with no defect, about 0.35 eV from its band's edge. So a defect binds one only by as much as its level is deeper than that.", "Some of these results are doubtful; see the notes after them."], "band_gap_eV": {"HSE06": 5.62, "DD-r²SCAN": 6.33, "HISS": 6.49, "r²SCAN": 4.47}, "level_above_valence_band_eV": {"HSE06": 0.92, "DD-r²SCAN": 1.25, "HISS": 1.41, "r²SCAN": 0.15}, "distance_between_the_minima_u½Å": {"HSE06": 2.31, "DD-r²SCAN": 2.3, "HISS": 2.39, "r²SCAN": 2.13}, "longest_move_of_an_atom_Å": {"HSE06": 0.16, "DD-r²SCAN": 0.17, "HISS": 0.17, "r²SCAN": 0.17}, "part_of_each_relaxation_energy_from_ions_beyond_the_cell_eV": 0.29, "states": [{"charge": 3, "net_spin_μB": 1, "structure_in_HSE06": "One N lies between the sites, with 2 O at 1.34 to 1.35 Å and 2 Zr at 2.31 to 2.32 Å. One Y lies on a 7-fold site of Hf, with 7 O at 2.14 to 2.99 Å. A 3-fold site of O is empty, 1.37 Å from the N and 2.26 Å from the Y. Those two atoms are 3.55 Å apart. Of the host's other atoms, these have drawn together: O–Zr from 3.53 to 2.89 Å. Of the host's other atoms, these have drawn apart: Zr–O from 2.16 to 2.84 Å.", "relaxation_is_a_rough_one_from_an_extended_curve_in": "r²SCAN", "relaxation_energy_eV": {"HSE06": 1.33, "DD-r²SCAN": 1.39, "HISS": 1.51, "r²SCAN": 1.15}, "phonon_energy_meV": {"HSE06": 39, "DD-r²SCAN": 40, "HISS": 40, "r²SCAN": 40}, "Huang_Rhys_factor": {"HSE06": 30.0, "DD-r²SCAN": 31.0, "HISS": 34.0, "r²SCAN": 25.0}}, {"charge": 2, "net_spin_μB": 0, "structure_in_HSE06": "One N lies between the sites, with 2 O at 1.43 to 1.44 Å and 2 Zr at 2.11 to 2.28 Å. One Y lies on a 7-fold site of Hf, with 7 O at 2.14 to 2.98 Å. A 3-fold site of O is empty, 1.24 Å from the N and 2.23 Å from the Y. Those two atoms are 3.40 Å apart.", "relaxation_energy_eV": {"HSE06": 1.52, "DD-r²SCAN": 1.57, "HISS": 1.69, "r²SCAN": 1.34}, "phonon_energy_meV": {"HSE06": 47, "DD-r²SCAN": 48, "HISS": 49, "r²SCAN": 46}, "Huang_Rhys_factor": {"HSE06": 30.0, "DD-r²SCAN": 31.0, "HISS": 32.0, "r²SCAN": 27.0}}], "electron_capture": {"reaction": "N_O–Y_Hf(+3) + e⁻ → N_O–Y_Hf(+2)", "centre": "attractive", "energy_released_eV": {"HSE06": 4.7, "DD-r²SCAN": 5.08, "HISS": 5.08, "r²SCAN": 4.32}, "barrier_rests_on_an_extended_curve_in": "DD-r²SCAN", "Marcus's_barrier_eV": {"HSE06": 1.88, "DD-r²SCAN": 2.19, "HISS": 1.89, "r²SCAN": 1.9}, "emitted_light_eV": {"HSE06": 3.18, "DD-r²SCAN": 3.51, "HISS": 3.4, "r²SCAN": 2.98}, "its_width_at_0_K_eV": {"HSE06": 0.65, "DD-r²SCAN": 0.66, "HISS": 0.68, "r²SCAN": 0.63}, "doubts_on_the_cross_section": "In HSE06 the capture releases over three times its relaxation energy, where one vibration gives far too little, and other routes usually take over. An attractive centre often captures much faster through its hydrogen-like states.", "direct_multiphonon_cross_section_at_300_K_cm²": {"HSE06": "under 1e-24", "DD-r²SCAN": "under 1e-24", "HISS": "under 1e-24", "r²SCAN": "under 1e-24"}, "in_HSE06": {"coupling_eV_per_u½Å": 0.011, "coupling_taken_at": "N_O–Y_Hf(+2)", "Sommerfeld_factor_at_300_K": 28.0}}, "hole_capture": {"reaction": "N_O–Y_Hf(+2) + h⁺ → N_O–Y_Hf(+3)", "centre": "repulsive", "energy_released_eV": {"HSE06": 0.92, "DD-r²SCAN": 1.25, "HISS": 1.41, "r²SCAN": 0.15}, "barrier_rests_on_an_extended_curve_in": "r²SCAN", "barrier_on_the_curves_eV": {"HSE06": 0.04, "DD-r²SCAN": 0.0, "HISS": 0.0}, "Marcus's_barrier_eV": {"HSE06": 0.05, "DD-r²SCAN": 0.01, "HISS": 0.01, "r²SCAN": 0.24}, "absorbed_light_that_frees_the_carrier_eV": {"HSE06": 2.44, "DD-r²SCAN": 2.82, "HISS": 3.1, "r²SCAN": 1.49}, "direct_multiphonon_cross_section_at_300_K_cm²": {"HSE06": 1.9e-19, "DD-r²SCAN": 6.3e-19, "HISS": 7e-19, "r²SCAN": 9.9e-23}, "its_range_among_the_hybrids_in_decades": 0.6, "in_HSE06": {"coupling_eV_per_u½Å": 0.01, "coupling_taken_at": "N_O–Y_Hf(+3)", "Sommerfeld_factor_at_300_K": 0.00048, "coefficient_at_300_K_cm³_per_s": 1.4e-12, "cross_section_cm²": {"150 K": 1.6e-20, "450 K": 6.2e-19}, "its_activation_energy_near_300_K_eV": 0.08}}, "agreement_between_methods": {"the_level_lies": {"in the gap's lower half": "HSE06, DD-r²SCAN, HISS and r²SCAN"}, "the_lower_barrier_on_the_curves_is": {"the hole's": "HSE06, DD-r²SCAN, HISS and r²SCAN"}, "the_electron's_capture_is": {"inverted": "HSE06, DD-r²SCAN, HISS and r²SCAN"}, "the_hole's_capture_is": {"not inverted": "HSE06, DD-r²SCAN, HISS and r²SCAN"}, "range_of_λ_among_the_hybrids_as_percent_of_its_mean": 12}, "atoms_in_HSE06": {"orbital_that_takes_the_carrier": "By Löwdin's projections at x = 0.5 and one k-point, which can make like atoms differ, it has 43% on N1 (mostly p), 15% on O2 (mostly p), 15% on O1 (mostly p) and 8% on Zr2 (mostly d), and 3% on the half of the atoms that is furthest from the defect.", "bonds_and_near_distances_that_change_most_Å_from_+3_to_+2": ["Zr2–N1 2.319 → 2.109", "O11–Zr2 2.891 → 3.074", "Zr3–O2 2.839 → 2.708", "O1–Hf1 2.348 → 2.223", "O2–N1 1.345 → 1.445", "O1–N1 1.337 → 1.434"], "columns": "atom | place at x = 0, in Å from the defect's middle | move to x = 1, in Å | moments at x = 0 and 1, in μB | Bader charges likewise", "nearest_atoms": ["N1 | 0.81 0.71 1.22 | -0.07 -0.14 -0.04 | 0.47 0.00 | 0.10 -0.28", "Y1 | -0.71 -0.87 -1.57 | 0.01 0.00 0.03 | 0.01 0.00 | 2.27 2.27", "O1 | 1.12 0.29 2.45 | -0.02 0.03 0.09 | 0.17 0.00 | -0.82 -0.93", "O2 | 1.93 0.72 0.48 | 0.06 0.08 0.03 | 0.18 0.00 | -0.81 -0.92", "O3 | -1.52 0.98 -2.28 | 0.00 -0.01 0.00 | 0.00 0.00 | -1.37 -1.37", "O4 | -2.03 -1.90 -0.12 | 0.00 -0.01 0.00 | 0.00 0.00 | -1.39 -1.39", "O5 | -2.26 -1.92 -2.77 | 0.00 0.00 0.01 | 0.00 0.00 | -1.38 -1.38", "O6 | 1.15 0.21 -2.21 | 0.00 0.00 0.01 | 0.00 0.00 | -1.38 -1.38", "O7 | 0.52 -2.30 -2.80 | -0.01 0.01 0.00 | 0.00 0.00 | -1.39 -1.39", "Zr1 | -1.06 2.07 1.14 | 0.04 -0.04 0.00 | 0.01 0.00 | 2.70 2.70", "Zr2 | 1.85 -1.35 1.05 | -0.04 0.12 0.00 | 0.04 0.00 | 2.65 2.62", "O8 | 0.60 -2.22 -0.22 | 0.01 -0.02 0.01 | 0.01 0.00 | -1.38 -1.39", "O9 | -2.44 0.77 0.24 | -0.01 -0.01 0.00 | 0.01 0.00 | -1.39 -1.39", "O10 | 0.44 2.90 2.41 | -0.01 0.02 -0.01 | 0.02 0.00 | -1.38 -1.38", "Hf1 | 2.10 2.03 3.69 | -0.03 -0.04 -0.04 | 0.02 0.00 | 2.78 2.79", "Zr3 | 4.42 1.90 1.17 | -0.04 0.00 -0.01 | 0.00 0.00 | 2.73 2.73", "O11 | 2.50 -4.10 0.42 | 0.03 -0.05 -0.04 | 0.00 0.00 | -1.37 -1.37"]}, "curves_in_HSE06": {"columns": "x | Q in u½Å | the cell's energy in eV above its own minimum, of N_O–Y_Hf(+3) | of N_O–Y_Hf(+2). Brackets mark a point that the curve leaves out, as one charge's electrons are changing their state there or before it, and a dash one that wasn't obtained.", "points": ["-1.32 | -3.04 | 1.356 | 5.099", "-0.81 | -1.87 | 0.568 | 3.513", "-0.37 | -0.85 | 0.127 | 2.184", "0.00 | 0.00 | 0.000 | 1.235", "0.25 | 0.58 | 0.063 | 0.719", "0.50 | 1.15 | 0.259 | 0.329", "0.75 | 1.73 | 0.590 | 0.084", "1.00 | 2.31 | 1.047 | 0.000", "1.32 | 3.05 | (1.519) | 0.149", "1.65 | 3.80 | – | 0.607", "1.98 | 4.56 | – | 1.404", "2.32 | 5.36 | – | 2.600"]}, "host_crystal": {"primitive_cell_Å": ["0.0000 5.0511 0.0000", "-0.0077 0.0000 5.0781", "5.2654 0.0000 -0.0080"], "supercell_matrix": [[-2, 1, -1], [1, -2, -1], [-1, -2, 1]], "nearest_image_Å": 12.5, "means_over_directions_in_r²SCAN": {"optical_permittivity": 4.88, "static_permittivity": 23.6, "mean_longitudinal_optical_phonon_meV": 83}, "masses_of_one_band_and_valley_in_HSE06": {"electron": {"density_of_states": 1.8, "harmonic_mean": 1.8}, "hole": {"density_of_states": 2.5, "harmonic_mean": 1.7}}}, "notes_on_the_results": {"notes_with_values_in_HSE06_unless_they_name_another_method": ["This N_O–Y_Hf(+3) lies 0.47 eV above the lowest that was found at that charge, which lies on site 2 of O's 4 kinds (2 Hf and 1 Zr at a mean 2.11 Å in the crystal). The level between the two charges' lowest states, which needs a change of site, is at 1.39 eV from the valence band's edge.", "In N_O–Y_Hf(+3), N has left its site.", "In N_O–Y_Hf(+2), N has left its site."]}, "run_times": ["HSE06 relaxation and search for lower electronic states in our DFT code, 4 runs (144 atoms): 29 to 39 s each on one H100.", "HSE06 in our DFT code: both charges' relaxations, the points of both curves, and the searches for lower electronic states (144 atoms): 211 s on one H100.", "HSE06 relaxation of the perfect supercell, and band edges in the primitive cell, in our DFT code (144 atoms): 24 s on one H200.", "HSE06 electron–phonon couplings with the band edges in our DFT code (144 atoms): 141 s on one H100.", "DD-r²SCAN in our DFT code: both charges' relaxations, the points of both curves, and the searches for lower electronic states (144 atoms): 261 s on one H100.", "DD-r²SCAN relaxation of the perfect supercell, and band edges in the primitive cell, in our DFT code (144 atoms): 24 s on one H200.", "HISS in our DFT code: both charges' relaxations, the points of both curves, and the searches for lower electronic states (144 atoms): 277 s on one H100.", "HISS relaxation of the perfect supercell, and band edges in the primitive cell, in our DFT code (144 atoms): 34 s on one H200.", "r²SCAN in our DFT code: both charges' relaxations, the points of both curves, and the searches for lower electronic states (144 atoms): 1,144 s on 32 vCPUs (AMD EPYC 9755).", "r²SCAN relaxation of the perfect supercell, and band edges in the primitive cell, in our DFT code (144 atoms): 17 s on 32 vCPUs (AMD EPYC)."]}